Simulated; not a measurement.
{"formula": "ScIr3B", "space_group": "Pm-3m", "property": "phonon-limited electrical resistivity", "method": {"name": "Harmonic phonons and their coupling to the electrons by linear response in PBEsol, with spin–orbit coupling, and then the Boltzmann equation, whose result our own script scales to the converged plasma energy", "program": "dft", "known_error": "In our tests on 16 heavy metals it gave 0.6 to 1.3 times the measured resistivities, and typically 0.85 times."}, "notes": ["The mesh of phonons stands for a supercell 12 Å wide. The electrons' smearing of 0.4 eV, with which the phonons were calculated, can hide a weak charge-density wave. For the sums over the Fermi surface, the phonons and their coupling were interpolated onto a much denser mesh.", "The wire is a square one along an edge of the cubic cell, whose walls scatter every electron diffusely. Wires in other directions may differ: in our two tests on cubic metals, they gave up to 7% more in NiAl, and about twice as much in ReO₃.", "In our tests on 19 superconductors, which were without spin–orbit coupling, λ in PBEsol missed the value inferred from experiment by a factor of 1.4 on average.", "It's in PBEsol since we don't run r²SCAN's linear response with spin–orbit coupling."], "caution": "Some of these results are doubtful; see the notes after them.", "values": {"resistivity_300K_microohm_cm": 28, "resistivity_rise_300K_percent_per_K": 0.35, "resistivity_77K_microohm_cm": 5.4, "resistivity_of_8nm_wire_along_best_of_three_axes_300K_microohm_cm": 46, "current_weighted_mean_free_path_300K_nm": 5.2, "drude_lifetime_300K_fs": 11, "electronic_thermal_conductivity_by_wiedemann_franz_300K_W_per_m_K": 26, "plasma_energy_eV": 4.0, "root_mean_square_fermi_speed_1e6_m_per_s": 0.44, "states_of_both_spins_at_fermi_level_per_eV_per_atom": 0.44, "electron_phonon_coupling_lambda": 0.37, "transport_electron_phonon_coupling": 0.39, "phonon_energy_below_which_half_of_the_transport_coupling_lies_meV": 12, "phonon_energy_below_which_half_of_the_resistivity_at_77K_lies_meV": 11}, "structure": {"cell": {"a": 4.117}, "sites": [["Sc", "1a", 0, 0, 0], ["Ir", "3c", 0, 0.5, 0.5], ["B", "1b", 0.5, 0.5, 0.5]], "relaxed_in": "r²SCAN", "starting_structure": "a calculated one from the Materials Project"}, "ground_state": {"method": "r²SCAN", "program": "dft", "energy_above_hull_meV_per_atom": 92, "magnetic_order": "none"}, "notes_on_the_results": {"notes": ["The values aren't for the structure given, but for the one to which it relaxes again in PBEsol without spin–orbit coupling, where its volume is 1.2% smaller.", "In μΩ cm, the resistivity is 1207 times the transport coupling, λ_tr, over the square of the plasma energy in eV, times 0.97 for how fully 300 K excites the phonons, and times 0.99 for the rest: the current favours the states that scatter least, and the bands change within kT of the Fermi level. The rise with temperature and the value at 77 K are by Ziman's formula, which at 77 K lay 10 to 80% above the full Boltzmann equation in our tests.", "The mean free path isn't scaled to the converged plasma energy, and its convergence with the mesh for the Fermi surface wasn't checked. With an eighth of the points on the mesh for the Fermi surface, the resistivity comes out 1% lower, and the wire's differs by 1%. The full mesh's density of states is within 3% of the converged one. The phonons' own mesh wasn't refined. The phonons were calculated directly at none of the wavevectors that would double the primitive cell, so an instability there could be missed."]}, "run_times": {"this_property": ["PBEsol single point, 2 runs (5 atoms): 5 s (128 k-points) and 5 s (1,372 k-points) on 4 vCPUs.", "PBEsol relaxation (5 atoms, 9×9×9 k-mesh, 5 steps): 12 s on 4 vCPUs (Intel Xeon).", "PBEsol+SOC DFPT electron–phonon coupling with its ground state, Boltzmann resistivity and Eliashberg equations (5 atoms, 9×9×9 k-mesh, 3×3×3 q-mesh, 24×24×24 fine k- and q-mesh): 12 min on 60 vCPUs (Intel Xeon).", "Together these used 12 vCPU-hours."]}}